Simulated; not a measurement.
{"formula": "Mg2UNb3N6", "space_group": "C2/m", "property": "band gap", "method": {"name": "HSE06, without phonons or spin–orbit coupling", "program": "dft", "known_error": "In our tests HSE06 left no gap in two magnets that are measured to have one of about 1 eV or more."}, "notes": ["The calculation keeps the crystal's symmetry, so it could miss a gap that needs orbitals or charges to order, or atoms to pair.", "The remaining notes are on the crystal's structure and ground state.", "A partly filled 5f shell has several states in r²SCAN, and a calculation can end in one that is up to 0.1 eV per atom above the lowest, with another gap and another ranking of the magnetic orders. In our tests, r²SCAN's volumes for metals with moments on uranium ran from 4% too small to 7% too large. In our tests against measurement, r²SCAN bound U₂N₃ too strongly, by 0.12 to 0.15 eV per atom, though it had UN's formation energy right.", "DFT can miss strong correlation in the 5f bands of uranium, so the real states at the Fermi level may be quite different.", "r²SCAN can give a metal moments that are too large, or that the real one lacks, and can choose the wrong order."], "caution": "The crystal's structure or ground state is in some doubt; see the notes after the results.", "structure": {"cell": {"a": 5.392, "b": 9.424, "c": 5.565, "beta": 108.67}, "sites": [["Mg", "4g", 0, 0.3344, 0], ["U", "2a", 0, 0, 0], ["Nb", "2d", 0, 0.5, 0.5], ["Nb", "4h", 0, 0.1824, 0.5], ["N", "4i", 0.2522, 0, 0.7371], ["N", "8j", 0.2443, 0.3303, 0.7522]], "relaxed_in": "r²SCAN", "starting_structure": "a calculated one from the Alexandria database"}, "values": {"band_gap_eV": 0.0}, "ground_state": {"method": "r²SCAN", "program": "dft", "energy_above_hull_meV_per_atom": 48, "band_gap_eV": 0.0, "band_gap_with_spin_orbit_eV": 0.0, "magnetic_order": "antiferromagnetic"}, "notes_on_the_results": {"notes": ["The remaining notes are on the crystal's structure and ground state.", "The ground state's moments on uranium are the spins alone, without the orbital moments that spin–orbit coupling brings. The real moments on uranium, and their order, may be quite different, and in many such metals they vanish."]}, "run_times": {"this_property": ["HSE06 single point with band energies (24 atoms, 75 k-points, bands at 14 k-points, spin-polarised): 55 min on 16 vCPUs (Intel Xeon).", "HSE06 single point with band energies (24 atoms, 75 k-points, bands at 14 k-points, spin-polarised): 12 min on 32 vCPUs (Intel Xeon).", "PBEsol+U single point, 3 runs (24 atoms, 12 k-points, spin-polarised): 17 to 49 s each on 4 vCPUs (Intel Xeon), summing to 85 s.", "PBEsol+U search for the lowest filling of the orbitals (24 atoms, 12 k-points, spin-polarised, light settings): 1.9 min on 4 vCPUs (Intel Xeon).", "Together these used 21 vCPU-hours."]}}